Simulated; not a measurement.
{"formula": "In7AlAs8", "space_group": "F-43m", "property": "phonon-limited carrier mobility", "of": {"carriers": "holes"}, "method": {"name": "An attempt at the Boltzmann equation with all phonons and electron–phonon matrix elements in PBEsol at the structure given", "program": "ABINIT 10.8.3"}, "caution": "Some of these results are doubtful; see the notes after them.", "structure": {"cell": {"a": 12.055}, "sites": [["In", "4a", 0, 0, 0], ["In", "24g", 0.0007, 0.25, 0.25], ["Al", "4b", 0.5, 0.5, 0.5], ["As", "16e", 0.3804, 0.3804, 0.3804], ["As", "16e", 0.875, 0.875, 0.875]], "relaxed_in": "r²SCAN+rVV10", "starting_structure": "an ordered model of a disordered alloy, made by putting other elements into a structure from the Materials Project or the Crystallography Open Database and relaxing it with the learned potential PET-OMat"}, "values": {"drift_mobility_300K_cm2_per_V_s": null}, "ground_state": {"method": "r²SCAN+rVV10", "program": "our DFT code", "energy_above_hull_meV_per_atom": 8, "magnetic_order": "none"}, "notes_on_the_results": {"notes": ["No value is given, since we calculate the scattering in PBEsol, in which this crystal's valence and conduction bands overlap or lie under 0.1 eV apart, or else meet once spin–orbit coupling is added.", "The remaining notes are on the crystal's structure and ground state.", "In r²SCAN+rVV10, a gap as narrow as this crystal's is often half the real one, or less."], "on_the_method": {"known_error": "It leaves out defects, dopants, polarons and two-phonon scattering, and our tests, in which ten mobilities came out 0.7 to 3.2 times those measured, had no run that failed a check, as this one did."}}, "run_times": {"this_property": ["ABINIT, PBEsol search for band valleys with its ground state (16 atoms): 5.4 min on 32 vCPUs (AMD EPYC)."]}}